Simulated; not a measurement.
{"property": "capture of carriers at a defect's level", "host": "α-Al₂O₃", "formula": "Al2O3", "space_group": "R-3c", "defect": "C on a site of O next to La on a site of Al", "symbol": "C_O–La_Al", "level": "(+1/0)", "series": ["Capture at the levels of C_O–La_Al in α-Al₂O₃", "Capture at the (+1/0) level of C_O in α-Al₂O₃, alone and with a neighbouring defect", "Capture at the (+1/0) level of La_Al in α-Al₂O₃, alone and with a neighbouring defect"], "method": "Every value is calculated by DFT, and not measured, in our plane-wave PAW DFT code. Each is under its method's name: the screened hybrid HSE06; DD-r²SCAN, which is r²SCAN with a share of 1/ε∞ = 0.322 of unscreened exact exchange; the middle-range hybrid HISS; or plain r²SCAN, whose gap is too narrow. The cell has 190 sites, on r²SCAN's lattice, with one mean-value k-point and smooth cutoffs centred on 510 eV (HSE06 and HISS) and 540 eV (DD-r²SCAN and r²SCAN). Each charge's start came from a search of many sites, shapes and spins in r²SCAN and HSE06, on an earlier build. HSE06 relaxed those starts. To find two states that a downhill path joins, one charge's structure is then given the other charge and relaxed. Each method relaxed both states at those spins, and followed each along the line through the minima, with closed shells kept unpolarised. Lower electronic states were searched for at both minima's structures, and not at the other points. The points take a looser SCF tolerance than the default, which moved a test's energy by under 0.2 meV. Where the carrier leaves its orbital on the defect, the difference of the two curves is extended as a straight line. Levels have Kumagai and Oba's correction (Phys. Rev. B 89, 195205), and count from that method's own band edges. The ions beyond the cell are added, as a second vibration that a point charge displaces, to the relaxation energies, Huang–Rhys factors, light, barriers and cross-sections. Cross-sections follow Alkauskas, Yan and Van de Walle (Phys. Rev. B 90, 075202), on each method's anharmonic curves. All take HSE06's electron–phonon coupling with the bands within 26 meV of the edge, uncorrected for the cell's charge, and a point charge's Sommerfeld factor at HSE06's harmonic mean mass. That analysis is by our own code. There is no spin–orbit coupling, dispersion term, vibrational entropy or narrowing of the gap by vibrations.", "lab_check": {"result": "This kind missed most of the marks that were set before it was compared with measurements. Only its levels passed. The figures are HSE06's, mostly for Si, Ge and GaN, and no gate oxide or silicon nitride was checked.", "levels": "Passed in HSE06 and DD-r²SCAN, and missed in the other two. 55 of 57 were found, and missed by 0.13 eV on average (10% of the gap), and by up to 0.67. DD-r²SCAN's missed by 0.13, HISS's by 0.18 and r²SCAN's by 0.28. Differences within a host missed by 0.14 eV, which is 90% of their mean size, though those over 0.2 eV had the right sign in 93% of pairs. The only three in oxides (Ga₂O₃ and ZnO) were all about 0.4 eV too shallow (34 to 71% of their depth). HSE06's gaps of GaN and AlN are 8% too narrow, and the other hybrids' 5 to 16% too wide. Oxides' gaps may be further off.", "relaxation_energies": "Missed. 20 were too large by 0.17 eV on average (53% of the measured mean), as an offset and not a factor, and the other hybrids' were larger still. In GaN about 0.07 eV of that comes from how the measured ones are defined. Changes within a host were good to 28%, and those over 0.1 eV had the right sign in 96% of pairs. Ten phonon energies were 37% too low, largely as they leave out the ions beyond the cell.", "light": "Missed. All 16 energies were too low, by 0.45 eV on average (17%; DD-r²SCAN's missed by 12% and HISS's by 11%) and by up to 1.3 in ZnO, though changes over 0.2 eV within a host all had the right sign. Ten widths in GaN were within 11% on average, but their order was unreliable.", "cross_sections": "Missed badly. 30 of 44 got a value. The 16 that release under three times their relaxation energy were off by a median factor of 10, and by up to 10⁵. The other 14 were off by a median factor of about 6,000, and by up to 10¹⁰ or more, nearly all too low, as were all 7 at attractive centres.", "barriers": "Missed. The cross-sections' own had a value for only 11, which missed by 0.02 eV on average, or as much as their size. Of the 16 classical barriers on the curves, 8 were under 0.1 eV, and the rest were 0.12 to 2.3 eV. So a high barrier or a small cross-section here doesn't show that the real capture is slow."}, "known_error": "A random sample, of 69 levels of 25 defects, was repeated in HSE06 in a cell about twice as large, at one k-point. In gaps over 2 eV the levels moved by 0.3% of the gap on average, the relaxation energies by 1.5% of their mean and the barriers by 5% of theirs. In narrower gaps those were 1.3%, 7% and 27%, the last mostly in a few cases. Cross-sections typically moved under twofold, but at worst by over 10⁵ (in Ge). By the later, fuller set of those repeats, about one in nine distances between the minima, and one in seven Huang–Rhys factors, moved by 10% or more. Searching 26 crossings in all coordinates changed their barriers by about 20% of their mean, and lowered 5 by over 0.1 eV. In a small cell, VASP's HSE06 repeated 172 sums of the two relaxation energies to 0.3% of their mean in the wider gaps, and to 0.5% in the narrower. In one more it ended in another electronic state, and was 55% higher. A barrier that rests on an extended curve is rough. Searching 61 defects again, with three times the random moves, found a lower state at 7 of their 183 stable charges (4%).", "definitions": "Q is the mass-weighted distance along the straight line from the higher charge's minimum (x = 0) to the lower's (x = 1). A charge's relaxation energy is its energy at the other's structure above its own minimum. Its phonon energy is from the cell's curvature along Q about that minimum, and its Huang–Rhys factor counts the phonons in its relaxation. A barrier on the curves is the least classical energy at which the two states meet, with the carrier at its band's edge. Tunnelling or a crossing off the line can make a real activation energy far lower, and a repulsive centre's field adds to it. Marcus's is (released − λ)²/4λ, for the mean relaxation energy λ, where the two are within twofold. A capture is inverted if it releases more than the final charge's relaxation energy. Light's energies are vertical ones, between the level and that band's edge. They're given where they lie in the gap and both charges keep the carrier on the defect, and don't show that it glows. A width is at half height, for a Gaussian. It takes one vibration along the line for all those in the cell, and so is narrower than they would give wherever soft and stiff ones both take part. A cross-section is for direct capture by many phonons alone, into one final structure, and is the coefficient over √(3kT/m), with the density-of-states mass. It leaves out capture through excited or hydrogen-like states, other vibrations, Auger capture and light, so a real one can be far larger. The carrier is taken to be in its band, though many oxides trap holes by themselves. A host's atom between the sites, with an empty site beside it, has sometimes just swung aside by about 1 Å, with its bonds whole. A small v is a vacancy.", "notes_with_values_in_HSE06_unless_they_name_another_method": ["Some of these results are doubtful; see the notes after them."], "band_gap_eV": {"HSE06": 8.11, "DD-r²SCAN": 10.15, "HISS": 9.45, "r²SCAN": 7.15}, "level_above_valence_band_eV": {"HSE06": 3.37, "DD-r²SCAN": 4.52, "HISS": 4.04, "r²SCAN": 2.6}, "distance_between_the_minima_u½Å": {"HSE06": 2.06, "DD-r²SCAN": 2.07, "HISS": 2.02, "r²SCAN": 2.24}, "longest_move_of_an_atom_Å": {"HSE06": 0.28, "DD-r²SCAN": 0.29, "HISS": 0.28, "r²SCAN": 0.32}, "part_of_each_relaxation_energy_from_ions_beyond_the_cell_eV": 0.39, "states": [{"charge": 1, "net_spin_μB": 1, "structure_in_HSE06": "One C lies between the sites, with 1 O at 1.44 Å, 3 Al at 1.94 to 2.27 Å and 1 La at 2.38 Å. One La lies 0.62 Å from a 6-fold site of Al, with 9 O at 2.17 to 2.99 Å and 1 C at 2.38 Å. A 4-fold site of O is empty, 1.08 Å from the C and 1.38 Å from the La. Those two atoms are 2.38 Å apart. Of the host's other atoms, these have drawn apart: Al–O from 1.97 to 2.57 Å.", "relaxation_energy_eV": {"HSE06": 1.55, "DD-r²SCAN": 1.67, "HISS": 1.66, "r²SCAN": 1.53}, "phonon_energy_meV": {"HSE06": 49, "DD-r²SCAN": 51, "HISS": 52, "r²SCAN": 47}, "Huang_Rhys_factor": {"HSE06": 27.0, "DD-r²SCAN": 28.0, "HISS": 28.0, "r²SCAN": 28.0}}, {"charge": 0, "net_spin_μB": 0, "structure_in_HSE06": "One C lies 0.85 Å from a 4-fold site of O, with 1 O at 1.64 Å, 3 Al at 1.89 to 1.99 Å and 1 La at 2.22 Å. One La lies 0.63 Å from a 6-fold site of Al, with 9 O at 2.19 to 3.03 Å and 1 C at 2.22 Å. Those two atoms are 2.22 Å apart.", "relaxation_energy_eV": {"HSE06": 1.62, "DD-r²SCAN": 1.73, "HISS": 1.72, "r²SCAN": 1.61}, "phonon_energy_meV": {"HSE06": 51, "DD-r²SCAN": 53, "HISS": 54, "r²SCAN": 46}, "Huang_Rhys_factor": {"HSE06": 28.0, "DD-r²SCAN": 29.0, "HISS": 28.0, "r²SCAN": 30.0}}], "electron_capture": {"reaction": "C_O–La_Al(+1) + e⁻ → C_O–La_Al(0)", "centre": "attractive", "energy_released_eV": {"HSE06": 4.74, "DD-r²SCAN": 5.63, "HISS": 5.41, "r²SCAN": 4.55}, "barrier_on_the_curves_eV": {"DD-r²SCAN": "over 2.5"}, "Marcus's_barrier_eV": {"HSE06": 1.57, "DD-r²SCAN": 2.28, "HISS": 2.05, "r²SCAN": 1.41}, "emitted_light_eV": {"HSE06": 3.12, "DD-r²SCAN": 3.9, "HISS": 3.69, "r²SCAN": 2.94}, "its_width_at_0_K_eV": {"HSE06": 0.75, "DD-r²SCAN": 0.77, "HISS": 0.78, "r²SCAN": 0.73}, "absorbed_light_that_frees_the_carrier_eV": {"HSE06": 6.29, "DD-r²SCAN": 7.3, "HISS": 7.07, "r²SCAN": 6.08}, "doubts_on_the_cross_section": "An attractive centre often captures much faster through its hydrogen-like states.", "direct_multiphonon_cross_section_at_300_K_cm²": {"HSE06": "under 1e-24", "DD-r²SCAN": "under 1e-24", "HISS": "under 1e-24", "r²SCAN": "under 1e-24"}, "in_HSE06": {"coupling_eV_per_u½Å": 0.032, "coupling_taken_at": "C_O–La_Al(0)", "Sommerfeld_factor_at_300_K": 10.0}}, "hole_capture": {"reaction": "C_O–La_Al(0) + h⁺ → C_O–La_Al(+1)", "centre": "neutral", "energy_released_eV": {"HSE06": 3.37, "DD-r²SCAN": 4.52, "HISS": 4.04, "r²SCAN": 2.6}, "barrier_rests_on_an_extended_curve_in": "HSE06, DD-r²SCAN and HISS", "Marcus's_barrier_eV": {"HSE06": 0.5, "DD-r²SCAN": 1.18, "HISS": 0.82, "r²SCAN": 0.17}, "emitted_light_eV": {"HSE06": 1.82, "DD-r²SCAN": 2.85, "HISS": 2.38, "r²SCAN": 1.07}, "its_width_at_0_K_eV": {"HSE06": 0.71, "DD-r²SCAN": 0.74, "HISS": 0.75, "r²SCAN": 0.67}, "absorbed_light_that_frees_the_carrier_eV": {"HSE06": 4.99, "DD-r²SCAN": 6.25, "HISS": 5.76, "r²SCAN": 4.21}, "direct_multiphonon_cross_section_at_300_K_cm²": {"HSE06": 1.2e-21, "DD-r²SCAN": "under 1e-24", "HISS": 3.2e-24, "r²SCAN": 1.4e-18}, "in_HSE06": {"coupling_eV_per_u½Å": 0.0038, "coupling_taken_at": "C_O–La_Al(+1)", "Sommerfeld_factor_at_300_K": 1.0, "coefficient_at_300_K_cm³_per_s": 9.2e-15, "cross_section_cm²": {"150 K": 6.4e-22, "450 K": 3.5e-21}, "its_activation_energy_near_300_K_eV": 0.05}}, "agreement_between_methods": {"the_level_lies": {"in the gap's lower half": "HSE06, DD-r²SCAN, HISS and r²SCAN"}, "the_lower_barrier_on_the_curves_is": {"the hole's": "HSE06, DD-r²SCAN, HISS and r²SCAN"}, "the_electron's_capture_is": {"inverted": "HSE06, DD-r²SCAN, HISS and r²SCAN"}, "the_hole's_capture_is": {"inverted": "HSE06, DD-r²SCAN, HISS and r²SCAN"}, "range_of_λ_among_the_hybrids_as_percent_of_its_mean": 7}, "atoms_in_HSE06": {"orbital_that_takes_the_carrier": "By Löwdin's projections at x = 0.5 and one k-point, which can make like atoms differ, it has 53% on C1 (mostly p), 11% on O4 (mostly p), 7% on La1 (mostly d), 6% on Al3 (mostly p) and 5% on O1 (mostly p), and 0% on the half of the atoms that is furthest from the defect.", "bonds_and_near_distances_that_change_most_Å_from_+1_to_0": ["Al3–C1 2.267 → 1.993", "Al2–O1 2.415 → 2.205", "O1–C1 1.444 → 1.636", "C1–La1 2.378 → 2.224", "Al1–O1 2.307 → 2.214", "Al3–O5 1.977 → 2.057"], "columns": "atom | place at x = 0, in Å from the defect's middle | move to x = 1, in Å | moments at x = 0 and 1, in μB | Bader charges likewise", "nearest_atoms": ["C1 | -0.24 1.11 0.06 | -0.13 -0.24 0.06 | 0.47 0.00 | -1.01 -1.63", "La1 | 0.44 -1.15 -0.18 | 0.00 -0.03 0.02 | 0.04 0.00 | 2.05 2.01", "O1 | -0.40 2.55 0.14 | 0.01 -0.04 -0.02 | 0.08 0.00 | -1.43 -1.45", "Al2 | 0.47 1.31 -1.74 | 0.03 0.03 0.22 | 0.02 0.00 | 2.54 2.54", "Al3 | -1.97 0.06 1.07 | 0.00 0.02 -0.08 | 0.07 0.00 | 2.55 2.54", "O2 | 2.54 -1.56 0.16 | 0.03 0.00 0.00 | 0.01 0.00 | -1.63 -1.64", "O3 | -0.55 -3.09 0.13 | -0.02 -0.03 0.01 | 0.00 0.00 | -1.64 -1.65", "O4 | 2.10 1.26 0.24 | 0.05 0.03 -0.04 | 0.12 0.00 | -1.62 -1.70"]}, "curves_in_HSE06": {"columns": "x | Q in u½Å | the cell's energy in eV above its own minimum, of C_O–La_Al(+1) | of C_O–La_Al(0). Brackets mark a point that the curve leaves out, as one charge's electrons are changing their state there or before it, and a dash one that wasn't obtained.", "points": ["-1.37 | -2.83 | 2.605 | 6.821", "-1.02 | -2.11 | 1.409 | 4.945", "-0.68 | -1.41 | 0.611 | 3.422", "-0.34 | -0.70 | 0.149 | 2.183", "0.00 | 0.00 | 0.000 | 1.224", "0.25 | 0.52 | 0.076 | 0.695", "0.50 | 1.03 | 0.299 | 0.313", "0.75 | 1.55 | 0.661 | 0.080", "1.00 | 2.06 | 1.157 | 0.000", "1.33 | 2.75 | 2.011 | 0.150", "1.66 | 3.43 | (3.030) | 0.616", "1.98 | 4.09 | – | 1.421", "2.30 | 4.75 | – | 2.625"]}, "repeats": {"HSE06_in_80_sites_at_one_k_point": {"level_above_valence_band_eV": 3.38, "distance_u½Å": 1.9, "relaxation_energies_eV": [1.54, 1.6], "barriers_eV": {"electron": 1.77, "hole": 0.7}, "sum_of_that_cell's_own_two_relaxation_energies_at_those_structures_eV": {"HSE06 in our DFT code": 2.095, "HSE06 in VASP 6.6.1, at 600 eV": 2.098}}}, "host_crystal": {"primitive_cell_Å": ["-4.7596 0.0000 0.0000", "2.3798 -4.1219 0.0000", "-2.3798 1.3740 4.3321"], "supercell_matrix": [[-2, -3, -1], [0, 2, -1], [3, 0, -1]], "nearest_image_Å": 12.7, "means_over_directions_in_r²SCAN": {"optical_permittivity": 3.1, "static_permittivity": 10.1, "mean_longitudinal_optical_phonon_meV": 108}, "masses_of_one_band_and_valley_in_HSE06": {"electron": {"density_of_states": 0.38, "harmonic_mean": 0.38}, "hole": {"density_of_states": 2.1, "harmonic_mean": 0.9}}}, "notes_on_the_results": {"notes_with_values_in_HSE06_unless_they_name_another_method": ["In C_O–La_Al(+1), C has left its site.", "C_O–La_Al(+1) is never the lowest charge (a negative U), by at least 0.26 eV: +2 and 0 are equal at 3.64 eV from the valence band's edge."]}, "run_times": ["HSE06 relaxation and search for lower electronic states in our DFT code, 3 runs (190 atoms): 22 to 26 s each on one H100.", "HSE06 in our DFT code: both charges' relaxations, the points of both curves, and the searches for lower electronic states, 2 runs (80 to 190 atoms): 86 to 214 s each on one H100.", "HSE06 relaxation of the perfect supercell, and band edges in the primitive cell, in our DFT code, 2 runs (80 to 190 atoms): 9 to 22 s each on one H200.", "HSE06 electron–phonon couplings with the band edges in our DFT code (190 atoms): 126 s on one H100.", "DD-r²SCAN in our DFT code: both charges' relaxations, the points of both curves, and the searches for lower electronic states (190 atoms): 268 s on one H100.", "DD-r²SCAN relaxation of the perfect supercell, and band edges in the primitive cell, in our DFT code (190 atoms): 14 s on one H200.", "HISS in our DFT code: both charges' relaxations, the points of both curves, and the searches for lower electronic states (190 atoms): 198 s on one H100.", "HISS relaxation of the perfect supercell, and band edges in the primitive cell, in our DFT code (190 atoms): 28 s on one H200.", "r²SCAN in our DFT code: both charges' relaxations, the points of both curves, and the searches for lower electronic states (190 atoms): 620 s on 32 vCPUs (Intel Xeon 6975P-C).", "r²SCAN relaxation of the perfect supercell, and band edges in the primitive cell, in our DFT code (190 atoms): 12 s on 32 vCPUs (AMD EPYC)."]}